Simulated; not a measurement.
{"material": "amorphous Ti₆₁La₃₉ oxide", "nominal_atomic_percent": {"La": 13.9, "O": 64.35, "Ti": 21.75}, "how_its_cells_were_made": "The learned potential PET-MAD-S 1.6 cooled 6 melts of about 101 atoms (starting temperature 3500 to 3900 K) at 77 to 230 K/ps, with its pressure corrected to DFT's, to 45% of their starting temperature, and then to 300 K in a few ps. VASP, in r²SCAN+rVV10 without spin, then relaxed each glass's atoms and volume at 0 K. Springs kept the hot anions from pairing. So fast a quench leaves more disorder than a real glass has, and the composition may really crystallise or unmix.", "cell": "Number 4 of 6. One cell's values scatter about the glass's.", "atoms_in_the_cell": {"La": 14, "O": 65, "Ti": 22}, "structure": {"method": "A learned potential's quench, last relaxed in r²SCAN+rVV10 by our DFT code.", "cubic_cell_side_angstrom": 10.968, "positions_angstrom": {"La": [[5.54, 6.3, 10.77], [0.7, 1.82, 9.3], [6.38, 2.98, 1.75], [0.39, 3.16, 1.62], [5.98, 5.6, 7.13], [10.88, 2.44, 5.07], [1.06, 6.26, 10.14], [5.93, 10.08, 1.47], [8.89, 0.1, 7.14], [0.47, 9.85, 2.02], [4.95, 10.02, 5.07], [8.16, 8.32, 4.61], [4.05, 2.77, 5.11], [6.23, 9.27, 8.65]], "O": [[3.18, 10.07, 1.67], [6.05, 2.09, 4.02], [4.82, 1.21, 1.5], [2.08, 0.93, 7.67], [4.66, 7.48, 8.02], [7.02, 10.64, 10.46], [3.42, 0.57, 4.02], [7.01, 10.22, 3.63], [2.88, 2.96, 2.8], [7.55, 5.0, 0.51], [7.79, 0.96, 1.69], [0.27, 0.21, 5.6], [1.39, 1.02, 1.77], [3.26, 9.72, 6.87], [4.49, 8.46, 0.14], [4.5, 4.11, 0.8], [2.03, 3.83, 8.51], [9.53, 7.31, 6.92], [3.82, 4.79, 6.56], [9.53, 0.61, 9.39], [9.58, 9.93, 3.6], [1.5, 6.03, 4.79], [6.36, 6.7, 4.89], [3.87, 7.48, 5.44], [2.26, 8.4, 8.91], [8.65, 9.22, 8.74], [10.05, 1.57, 3.02], [4.5, 4.83, 3.73], [1.95, 8.05, 0.51], [9.78, 5.38, 8.95], [9.61, 10.3, 0.51], [10.08, 2.54, 7.44], [7.02, 9.48, 6.43], [4.76, 0.87, 6.53], [8.48, 4.49, 5.81], [7.89, 3.93, 8.53], [2.08, 3.11, 10.85], [5.37, 4.45, 9.17], [4.86, 8.48, 3.16], [10.03, 5.25, 0.45], [6.97, 1.09, 8.14], [0.01, 4.89, 6.56], [7.2, 2.46, 10.47], [10.42, 7.39, 1.96], [6.18, 3.27, 6.49], [3.26, 5.64, 10.09], [1.86, 7.99, 3.06], [8.46, 1.38, 5.13], [4.41, 2.2, 8.97], [1.66, 5.35, 1.93], [7.9, 3.74, 3.5], [10.33, 7.89, 9.94], [1.89, 3.16, 5.75], [8.13, 6.34, 2.94], [7.24, 6.94, 8.79], [1.73, 6.45, 7.46], [9.78, 2.73, 10.81], [0.04, 10.16, 8.02], [7.59, 7.76, 0.65], [10.54, 4.48, 3.47], [1.12, 8.5, 6.09], [10.12, 6.8, 4.51], [4.12, 10.42, 9.39], [4.16, 6.49, 2.0], [1.11, 10.37, 10.41]], "Ti": [[6.39, 2.66, 8.74], [0.34, 6.84, 6.05], [10.29, 9.78, 9.85], [3.3, 8.18, 1.83], [8.82, 6.64, 1.25], [9.01, 7.39, 8.63], [9.48, 4.26, 7.42], [8.3, 0.83, 10.8], [3.16, 1.02, 2.3], [8.79, 4.23, 10.34], [3.5, 3.87, 9.85], [0.73, 6.5, 3.16], [8.99, 5.15, 4.05], [3.1, 7.85, 7.19], [2.07, 4.62, 6.86], [1.28, 10.27, 6.74], [8.61, 0.46, 3.36], [7.28, 2.83, 5.07], [3.84, 0.69, 8.03], [2.77, 9.36, 10.28], [4.78, 6.77, 4.04], [3.42, 4.64, 2.19]]}}, "density": {"method": "The volume that VASP's r²SCAN+rVV10 gave after the learned potential's quench.", "known_error": "It was 4% from the measured density (root mean square) in 45 oxide glasses and dense films.", "g_per_cm3": 5.08}, "thermal_conductivity": {"method": "Calculated by the harmonic theory of Allen and Feldman, in r²SCAN+rVV10 without spin, by our plane-wave PAW DFT code. That relaxed the cell's atoms again at its volume, to 0.003 eV/Å, and found its force constants by perturbation theory, at 500 eV and Γ. They were interpolated to 4×4×4 wavevectors, with the long-ranged forces of the Born charges. A mode's diffusivity sums its couplings to the others by the heat flux, and we gave that sum's delta function a Gaussian's standard deviation of 1.1 meV, which is four spacings of the lower half of the modes. The modes have Bose–Einstein statistics, and the structure is frozen at every temperature. Anharmonicity, the long free paths of sound waves, any electrons' heat and a film's interfaces are left out.", "known_error": "It usually reads low, and it failed its check on films. For about 55 bulk oxide glasses at room temperature, it gave a median 0.8 of the measured value, and 0.65 to 1.1 for eight in ten. About a quarter of those were measured as diffusivities, which we multiplied by our own heat capacities. For 19 oxide and nitride films the median was 0.8 too, but that range was 0.5 to 1.6, and it predicted the changes between one laboratory's films no better than assuming none. In–Zn and In–Ga–Zn oxides read 0.45 to 0.75, and no oxide of Hf or Zr could be checked. Other temperatures are nearly unchecked, and the cold values can be much lower still, as Si₃N₄'s was at 100 K.", "at_300_k_w_per_m_k": 0.896, "along_x_y_and_z_at_300_k_w_per_m_k": [0.867, 0.934, 0.889], "by_temperature_w_per_m_k": {"100 K": 0.435, "150 K": 0.611, "200 K": 0.739, "250 K": 0.831, "300 K": 0.896, "400 K": 0.978, "500 K": 1.02, "600 K": 1.05}}, "dielectric_response": {"method": "Perturbation theory in r²SCAN+rVV10 by our DFT code, on a shifted 2×2×2 mesh, with the ions' part from the harmonic modes at Γ. One soft mode can dominate that part in a cell.", "known_error": "These weren't themselves checked against measurements. In 356 oxide cells both constants were a median 2% above those of a method in VASP, whose static constant erred by about 25% against measured oxides. That one was 1.6 to 1.8 times too high for five of nine films with much La or Zr, and only 0.4 to 0.6 of the four highest measured constants, those of Nb₂O₅, SrTa₂O₆, LaLuO₃ and a bismuth borate.", "electronic_dielectric_constant": 4.86, "static_dielectric_constant": 29.7, "mean_born_charges_e": {"La": 4.42, "O": -2.58, "Ti": 4.82}}, "notes_on_the_results": {"remarks": ["1 of the 6 melts showed Bragg peaks at first, and ended amorphous only when cooled again, faster."]}, "run_times": ["r²SCAN+rVV10 relaxation, perturbation theory with a field and Allen–Feldman sums in our DFT code (101 atoms): 610 s on 16 vCPUs (AMD EPYC)."]}